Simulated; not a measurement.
{"subject": "A step of wet etching: the Si–Si bond of SiF₃–Si(SiH₃)₂GeH₃, attacked in water by H₂O₂, as an oxidant, with 3 further water molecules", "context": "The cluster is a free molecule that stands for one site of SiGe, with no lattice to hold it. The etchant is met in peroxide baths. Clusters and etchants are crossed systematically, so this needn't be a workable etch, and one step's rate isn't a film's etch rate.", "cluster_smiles": "F[Si:1](F)(F)[Si:2]([SiH3])([SiH3])[GeH3]", "etchant_smiles": "[OH:3][OH:4]", "numbered_atoms": "1 is the centre, 2 leaves it, and 3 or an atom like it attacks, and parts from 4. Protons on N, O, S and halogens are free to move, so the names are of the starting forms.", "total_charge": 0, "method": {"search": "A learned potential (OrbMol-v2), with a correction for the solvent that we fitted to DFT, searched at random for the complexes, intermediates and saddles, with protons passing directly or by way of the other molecules. It kept only paths on which the named etchant breaks the named bond, though a water may bind the centre too, and which leave the cluster's other bonds whole. So an attack by another of the molecules, on another bond or on a capping group may be faster. Most of that search ran on a quicker network that we taught to copy the potential, which then refined the lowest. All structures are closed shells, so no path by way of radicals, or of the solid's own electrons and holes, was searched.", "structures_and_vibrations": "B3LYP-D4 in PySCF, in a C-PCM continuum of water with SMD's radii (but at least 2 Å for metals), then converged the lowest candidates, followed each saddle downhill to both its ends by relaxations in short steps, and gave the vibrations, by differences of its forces. Its basis is def2-SVP on H to F, and def2-TZVP on heavier atoms without the main groups' f functions, with diffuse functions on N, chalcogens and halogens. Every structure, vibration and energy here is from DFT or beyond. ", "energies": "Final energies are single points by PySCF, in the def2-TZVPD basis with density fitting, in SMD's continuum of water at 25 °C, with SMD18's radii for Br and I and at least 2 Å for each metal. Elements past Kr have def2's scalar-relativistic core potentials, and there is no other relativity, no spin–orbit coupling and no counterpoise correction. The second continuum is C-PCM, with 1.2 times the van der Waals radii (1.32 Å for H, and at least 2.4 Å for metals) and no surface tensions. The values in a vacuum are on the same structures. There most ions with two or more negative charges don't bind their last electrons, which only the basis holds in. CCSD(T) is a composite estimate of its basis limit in a vacuum, with ωB97M-V's solvation energy added: Hartree–Fock in quadruple zeta, MP2's correlation extrapolated from triple and quadruple zeta (both by PySCF), and Psi4's DLPNO-CCSD(T) less its local MP2 in triple zeta, with its normal cut-offs, but for a tight one on pairs and looser ones on triples. The bases are jun-cc-pV(n+d)Z for H, B to F and Al to Cl, cc-pwCVnZ for the d block, and aug-cc-pwCVnZ less its highest diffuse shell for the heavier p block, with core potentials from Cu on. The d block's outer cores and the heavier p block's d shells are correlated, and other cores are frozen. On 14 small reactions of ours, the local approximation was 0.014 eV (0.6% of their mean size) from canonical CCSD(T) on average, and at most 0.04 eV (3%), and bound every complex a little too weakly.", "charges_and_bond_orders": "Charges, Wiberg's bond orders (both in intrinsic atomic orbitals) and frontier levels are ωB97M-V's in SMD. Atoms are numbered by their lines in that point's own structure, and angles are in degrees.", "free_energies": "A free energy adds to each method's energy the zero-point and thermal terms of a rigid rotor and harmonic oscillator, with Grimme's free-rotor entropy for soft modes, at 1 mol/L. Each state is the lowest arrangement that was found for it, with no symmetry number or entropy of conformers, so values are for one bond. Changes of conformer and of hydrogen bonds, the moves of protons away from an intermediate's centre or within the reactants' and products' complexes, and a metal's uptake of water are all taken to be fast.", "barriers_and_rates": "The barrier is the largest rise in free energy along the path, from the separate reactants, their complex, or any intermediate that is reached before that rise's top. B3LYP-D4, with estimated thermal terms, judges which minima off the path are so reached. But where such a minimum seemed deep enough to raise the barrier, and its way in lay within about 30 kJ/mol of that top, ωB97M-V at 25 °C settles it for all methods. Every method's barrier is along the path that is lowest by ωB97M-V, which needn't be its own lowest. Rates are Eyring's, with no tunnelling or recrossing. The continuum is that of pure water at 25 °C at every temperature, which is a rough stand-in for a hot or concentrated bath, and its own entropy is counted in the energy. Bringing molecules together costs a gas's entropy here, so a barrier from the separate reactants probably grows too fast with temperature, by roughly 15 kJ/mol in 100 K, and these rates give no reliable activation energy."}, "known_errors": "These calculations missed their check against measurements, in every method. On 31 measured rates of molecules in water, ωB97M-V's barriers are 13 kJ/mol (17%) off on average, which is over a hundredfold in rate. It orders 49 of 53 clearly different pairs of molecules' rates rightly, but its differences are about as far off as the measured ones are large. Against 19 etch rates of Si, Ge and their compounds, each taken as one site's barrier, it's 27 kJ/mol (30%) off, and orders only 16 of 21 clear pairs rightly, so it doesn't predict selectivities. Its 22 activation energies are 30 kJ/mol (51%) too low on average. No molecule tested an oxidation, fluoride's attack on Si, or any bond of Si or Ge but Si–O, and nothing tested HfO₂, ZrO₂, a low-k film or any III–V compound but AlN. For Si–Si and Si–H bonds, ωB97M-V's barriers are 4 kJ/mol (5%) off on average against five etch rates of silicon, in baths with no oxidant. In our oxidations by peroxides, ωB97M-V is on average 14 kJ/mol (about 12% of the barrier) above CCSD(T) at 100 highest saddles whose O–O is over 1.7 Å, by up to 49, but on average level with it at 292 shorter ones. So a barrier with a long O–O is probably too high, and its choice between two mechanisms with unlike O–O lengths is unreliable. The products' complex is the lowest oxidised form that was found, which may lie further steps beyond the last saddle. In our own tests, three new searches in place of the one, with an earlier and less thorough way of following them up, moved 102 barriers by 4 kJ/mol (6%) on average, 13 of them by over 10, and by at most 26. Converging and vibrating the structures again in a triple-zeta basis on every atom moved 21 smaller cases' barriers by 1.2 kJ/mol (1.4%) on average, and by at most 4. The forces leave out the grid's response. Adding it, on a finer grid, moved 34 structures' free energies by 0.3 kJ/mol on average (0.4% of a typical barrier), and by at most 3.", "separate_reactants": {"about": "The zero of every level is the cluster alone at 1 mol/L, and the etchant together with its waters at 1 mol/L, each in the continuum.", "cluster": {"centre": "Si2", "centre's_charge": 1.72, "centre's_neighbours": [{"atoms": "Si2–Si5", "group": "Si(Ge)(Si)(Si), which leaves", "length_ang": 2.313, "bond_order": 0.93, "charge": -0.25}, {"atoms": "Si2–F1", "group": "F", "length_ang": 1.606, "bond_order": 0.65, "charge": -0.57, "hydrogen_bonds_accepted": 0, "angle_from_the_leaving_atom": 114}, {"atoms": "Si2–F3", "group": "F", "length_ang": 1.606, "bond_order": 0.65, "charge": -0.57, "hydrogen_bonds_accepted": 0, "angle_from_the_leaving_atom": 115}, {"atoms": "Si2–F4", "group": "F", "length_ang": 1.606, "bond_order": 0.65, "charge": -0.57, "hydrogen_bonds_accepted": 0, "angle_from_the_leaving_atom": 114}], "highest_filled_eV": -9.889, "lowest_empty_eV": 0.797, "imaginary_modes_counted_as_real_per_cm": ["20i"]}, "etchant_with_its_waters": {"molecules": "H₂O₂ + 3 H₂O", "highest_filled_eV": -10.452}}, "mechanism": "oxidation in several steps", "lowest_path_found": [{"point": "the reactants' complex", "molecules": "GeSi₄H₉F₃ + H₂O₂ + 3 H₂O", "free_energy_at_25_C_kJ_per_mol": {"ωB97M-V": 25.4, "PBE0-D3(BJ)": 32.1, "r²SCAN-D4": 25.6, "LC-ωPBE-D3(BJ)": 30.3, "ωB97M-V in C-PCM": 29.9}, "energy_without_thermal_terms_by_ωB97M-V_kJ_per_mol": -30.6, "centre": "Si2", "centre's_charge": 1.69, "centre's_neighbours": [{"atoms": "Si2–Si5", "group": "Si(Ge)(Si)(Si), which leaves", "length_ang": 2.318, "bond_order": 0.92, "charge": -0.22}, {"atoms": "Si2–F1", "group": "F", "length_ang": 1.607, "bond_order": 0.64, "charge": -0.57, "hydrogen_bonds_accepted": 0, "angle_from_the_leaving_atom": 119}, {"atoms": "Si2–F3", "group": "F", "length_ang": 1.623, "bond_order": 0.61, "charge": -0.59, "hydrogen_bonds_accepted": 0, "angle_from_the_leaving_atom": 108}, {"atoms": "Si2–F4", "group": "F", "length_ang": 1.607, "bond_order": 0.64, "charge": -0.57, "hydrogen_bonds_accepted": 0, "angle_from_the_leaving_atom": 118}], "imaginary_modes_counted_as_real_per_cm": ["12i"]}, {"point": "saddle 1", "what": "Between the two ends of its descents, Si2–O10 forms and H28 moves from O10 to O12.", "unstable_mode_per_cm": "514i", "that_mode_mostly_changes": ["O12–H28", "O10–H28"], "free_energy_at_25_C_kJ_per_mol": {"ωB97M-V": 34.7, "PBE0-D3(BJ)": 32.4, "r²SCAN-D4": 20.6, "LC-ωPBE-D3(BJ)": 35.0, "ωB97M-V in C-PCM": 44.0}, "energy_without_thermal_terms_by_ωB97M-V_kJ_per_mol": -22.3, "centre": "Si2", "centre's_charge": 1.67, "centre's_neighbours": [{"atoms": "Si2–Si5", "group": "Si(Ge)(Si)(Si), which leaves", "length_ang": 2.354, "bond_order": 0.86, "charge": -0.23}, {"atoms": "Si2–F1", "group": "F", "length_ang": 1.637, "bond_order": 0.6, "charge": -0.59, "hydrogen_bonds_accepted": 0, "angle_from_the_leaving_atom": 126}, {"atoms": "Si2–F3", "group": "F", "length_ang": 1.684, "bond_order": 0.53, "charge": -0.63, "hydrogen_bonds_accepted": 0, "angle_from_the_leaving_atom": 92}, {"atoms": "Si2–F4", "group": "F", "length_ang": 1.628, "bond_order": 0.61, "charge": -0.59, "hydrogen_bonds_accepted": 0, "angle_from_the_leaving_atom": 122}, {"atoms": "Si2–O10", "group": "OH(O)", "length_ang": 1.913, "bond_order": 0.41, "charge": -0.44, "hydrogen_bonds_accepted": 0, "angle_from_the_leaving_atom": 87}], "other_changing_bonds": [{"atoms": "O10–H28", "length_ang": 1.193, "bond_order": 0.43}, {"atoms": "O12–H28", "length_ang": 1.227, "bond_order": 0.4}], "other_imaginary_modes_counted_as_real_per_cm": ["12i"]}, {"point": "intermediate 1", "what": "an adduct", "molecules": "GeSi₄H₁₀O₂F₃⁻ + H₃O⁺ + 2 H₂O", "free_energy_at_25_C_kJ_per_mol": {"ωB97M-V": 27.6, "PBE0-D3(BJ)": 27.3, "r²SCAN-D4": 15.4, "LC-ωPBE-D3(BJ)": 29.1, "ωB97M-V in C-PCM": 41.9}, "energy_without_thermal_terms_by_ωB97M-V_kJ_per_mol": -33.5, "centre": "Si2", "centre's_charge": 1.69, "centre's_neighbours": [{"atoms": "Si2–Si5", "group": "Si(Ge)(Si)(Si), which leaves", "length_ang": 2.361, "bond_order": 0.83, "charge": -0.24}, {"atoms": "Si2–F1", "group": "F", "length_ang": 1.638, "bond_order": 0.6, "charge": -0.6, "hydrogen_bonds_accepted": 0, "angle_from_the_leaving_atom": 124}, {"atoms": "Si2–F3", "group": "F", "length_ang": 1.656, "bond_order": 0.57, "charge": -0.58, "hydrogen_bonds_accepted": 1, "angle_from_the_leaving_atom": 126}, {"atoms": "Si2–F4", "group": "F", "length_ang": 1.698, "bond_order": 0.51, "charge": -0.64, "hydrogen_bonds_accepted": 0, "angle_from_the_leaving_atom": 90}, {"atoms": "Si2–O9", "group": "O(O)", "length_ang": 1.803, "bond_order": 0.52, "charge": -0.53, "hydrogen_bonds_accepted": 1, "angle_from_the_leaving_atom": 86}], "imaginary_modes_counted_as_real_per_cm": ["12i"]}, {"point": "saddle 2", "what": "Between the two ends of its descents, Si5–O10 forms, Si2–Si5 breaks, O9–O10 breaks and H28 moves from O12 to O9.", "unstable_mode_per_cm": "414i", "that_mode_mostly_changes": ["O9–O10", "Si5–O10"], "free_energy_at_25_C_kJ_per_mol": {"ωB97M-V": 58.6, "PBE0-D3(BJ)": 42.2, "r²SCAN-D4": 8.2, "LC-ωPBE-D3(BJ)": 75.8, "ωB97M-V in C-PCM": 69.1}, "energy_without_thermal_terms_by_ωB97M-V_kJ_per_mol": -0.2, "centre": "Si2", "centre's_charge": 1.78, "centre's_neighbours": [{"atoms": "Si2–Si5", "group": "Si(Ge)(Si)(Si), which leaves", "length_ang": 2.457, "bond_order": 0.63, "charge": -0.18}, {"atoms": "Si2–F1", "group": "F", "length_ang": 1.638, "bond_order": 0.58, "charge": -0.59, "hydrogen_bonds_accepted": 0, "angle_from_the_leaving_atom": 93}, {"atoms": "Si2–F3", "group": "F", "length_ang": 1.665, "bond_order": 0.56, "charge": -0.6, "hydrogen_bonds_accepted": 0, "angle_from_the_leaving_atom": 168}, {"atoms": "Si2–F4", "group": "F", "length_ang": 1.646, "bond_order": 0.56, "charge": -0.58, "hydrogen_bonds_accepted": 1, "angle_from_the_leaving_atom": 96}, {"atoms": "Si2–O10", "group": "O(O)", "length_ang": 1.68, "bond_order": 0.71, "charge": -0.57, "hydrogen_bonds_accepted": 0, "angle_from_the_leaving_atom": 74}], "other_changing_bonds": [{"atoms": "Si5–O10", "length_ang": 2.568, "bond_order": 0.15}, {"atoms": "O9–O10", "length_ang": 1.633, "bond_order": 0.78}, {"atoms": "O9–H28", "length_ang": 1.524, "bond_order": 0.18}, {"atoms": "O12–H28", "length_ang": 1.031, "bond_order": 0.64}], "other_imaginary_modes_counted_as_real_per_cm": ["22i"]}, {"point": "the products' complex", "molecules": "GeSi₄H₁₀O₂F₃⁻ + H₃O⁺ + 2 H₂O", "free_energy_at_25_C_kJ_per_mol": {"ωB97M-V": -488.2, "PBE0-D3(BJ)": -467.1, "r²SCAN-D4": -489.1, "LC-ωPBE-D3(BJ)": -483.0, "ωB97M-V in C-PCM": -475.4}, "energy_without_thermal_terms_by_ωB97M-V_kJ_per_mol": -560.4, "centre": "Si2", "centre's_charge": 1.99, "centre's_neighbours": [{"atoms": "Si2–Si5", "group": "Si(Ge)(O)(Si)(Si), which leaves", "length_ang": 3.071, "bond_order": 0, "charge": 0.55}, {"atoms": "Si2–F1", "group": "F", "length_ang": 1.711, "bond_order": 0.5, "charge": -0.64, "hydrogen_bonds_accepted": 0}, {"atoms": "Si2–F3", "group": "F", "length_ang": 1.719, "bond_order": 0.47, "charge": -0.61, "hydrogen_bonds_accepted": 1}, {"atoms": "Si2–F4", "group": "F", "length_ang": 1.638, "bond_order": 0.6, "charge": -0.6, "hydrogen_bonds_accepted": 0}, {"atoms": "Si2–O9", "group": "O(Si)", "length_ang": 1.651, "bond_order": 0.69, "charge": -1.01, "hydrogen_bonds_accepted": 0}, {"atoms": "Si2–O12", "group": "OH", "length_ang": 1.677, "bond_order": 0.68, "charge": -0.88, "hydrogen_bonds_accepted": 1}]}], "barrier": {"at_25_C_kJ_per_mol": {"ωB97M-V": 58.6, "PBE0-D3(BJ)": 42.2, "r²SCAN-D4": 25.6, "LC-ωPBE-D3(BJ)": 75.8, "ωB97M-V in C-PCM": 69.1}, "range_over_the_methods_kJ_per_mol": 50.2, "that_range_as_percent_of_ωB97M-V's_barrier": 86, "by_ωB97M-V_it_runs": "from the separate reactants to saddle 2", "its_parts_by_ωB97M-V_kJ_per_mol": {"energy_in_a_vacuum": -17.2, "the_continuum": 17.0, "zero_point_energy": 0.8, "thermal_enthalpy": -2.0, "minus_T_times_entropy": 59.9}, "the_same_rise_by_the_structures'_B3LYP-D4_kJ_per_mol": 47.5}, "rates": [{"celsius": 25, "barrier_by_ωB97M-V_kJ_per_mol": 58.6, "log10_of_the_rate_per_second_with_1_mol_per_L_of_etchant": {"ωB97M-V": 2.5, "PBE0-D3(BJ)": 5.4, "r²SCAN-D4": 8.3, "LC-ωPBE-D3(BJ)": -0.5, "ωB97M-V in C-PCM": 0.7}, "log10_of_the_dilute_rate_constant_from_the_separate_reactants_by_ωB97M-V_L_per_mol_s": 2.5}, {"celsius": 80, "barrier_by_ωB97M-V_kJ_per_mol": 70.0, "log10_of_the_rate_per_second_with_1_mol_per_L_of_etchant": {"ωB97M-V": 2.5, "PBE0-D3(BJ)": 4.9, "r²SCAN-D4": 7.7, "LC-ωPBE-D3(BJ)": 0.0, "ωB97M-V in C-PCM": 1.0}}], "other_minima": [{"point": "intermediate 2", "what": "an adduct", "molecules": "GeSi₄H₁₁OF₃ + H₂O₂ + 2 H₂O", "free_energy_at_25_C_kJ_per_mol": {"ωB97M-V": 21.3, "PBE0-D3(BJ)": 21.2, "r²SCAN-D4": 15.4, "LC-ωPBE-D3(BJ)": 18.8, "ωB97M-V in C-PCM": 30.6}, "energy_without_thermal_terms_by_ωB97M-V_kJ_per_mol": -36.5, "centre": "Si2", "centre's_charge": 1.69, "centre's_neighbours": [{"atoms": "Si2–Si5", "group": "Si(Ge)(Si)(Si), which leaves", "length_ang": 2.339, "bond_order": 0.87, "charge": -0.23}, {"atoms": "Si2–F1", "group": "F", "length_ang": 1.733, "bond_order": 0.46, "charge": -0.62, "hydrogen_bonds_accepted": 1, "angle_from_the_leaving_atom": 92}, {"atoms": "Si2–F3", "group": "F", "length_ang": 1.699, "bond_order": 0.51, "charge": -0.64, "hydrogen_bonds_accepted": 0, "angle_from_the_leaving_atom": 93}, {"atoms": "Si2–F4", "group": "F", "length_ang": 1.638, "bond_order": 0.61, "charge": -0.59, "hydrogen_bonds_accepted": 0, "angle_from_the_leaving_atom": 122}, {"atoms": "Si2–O12", "group": "OH₂", "length_ang": 1.73, "bond_order": 0.58, "charge": -0.72, "hydrogen_bonds_accepted": 0, "angle_from_the_leaving_atom": 123}], "imaginary_modes_counted_as_real_per_cm": ["6i"]}], "net_reaction": {"about": "That bond's reaction with the neutral reagent, between separate molecules in the continuum with no explicit water, each at 1 mol/L but for water, which is pure. The path's own products may differ from these, as by taking up water. Against eight measured equilibria, ωB97M-V's net reactions are 28 kJ/mol (109%) too favourable for the four in which HF replaces a borate's OH, and 6 (47%) off on average for the rest.", "smiles": "F[Si](F)(F)[Si]([SiH3])([SiH3])[GeH3] + OO >> F[Si](F)(F)O[Si]([SiH3])([SiH3])[GeH3] + O", "free_energy_at_25_C_kJ_per_mol": {"ωB97M-V": -497.8, "PBE0-D3(BJ)": -475.1, "r²SCAN-D4": -489.8, "LC-ωPBE-D3(BJ)": -488.2, "CCSD(T)": -511.3, "ωB97M-V in C-PCM": -501.1}, "energy_without_thermal_terms_by_ωB97M-V_kJ_per_mol": -512.6}, "other_saddles_or_held_points": {"about": "These are the structures' own B3LYP-D4 energies, with no thermal terms, above the reactants' complex. None is on the paths above.", "list": [{"between": ["intermediate 2", "an adduct"], "is_a_saddle": true, "energy_kJ_per_mol": 3.9, "changing_bonds_ang": ["O–H 1.16", "O–H 1.26"]}, {"between": ["the reactants' complex", "an adduct"], "is_a_saddle": true, "energy_kJ_per_mol": 4.5, "changing_bonds_ang": ["Si–O 2.23"]}, {"between": ["intermediate 1", "an adduct"], "is_a_saddle": true, "energy_kJ_per_mol": 9.2, "changing_bonds_ang": ["O–H 1.20", "O–H 1.21"]}, {"between": ["the reactants' complex", "intermediate 2"], "is_a_saddle": true, "energy_kJ_per_mol": 9.9, "changing_bonds_ang": ["Si–O 2.26"]}, {"between": ["intermediate 1", "an adduct"], "is_a_saddle": true, "energy_kJ_per_mol": 32.5, "changing_bonds_ang": ["Si–O 2.67"]}, {"between": ["the products' complex", "an adduct"], "is_a_saddle": true, "energy_kJ_per_mol": 36.5, "changing_bonds_ang": ["Si–Si 2.45", "Si–O 2.64", "O–O 1.60", "O–H 1.25", "O–H 1.16"]}]}, "starts_in_the_search": 9469, "series": ["SiF₃ bound to a larger piece of Si or SiGe, in which what changes is the group that leaves", "SiF₃–Si(SiH₃)₂GeH₃ with each etchant"], "structures_ang": {"the separate cluster": ["F 0.516 -2.993 -0.996", "Si -0.674 -1.929 -0.809", "F -1.766 -2.699 0.082", "F -1.349 -1.820 -2.262", "Si 0.023 0.099 0.058", "Si -1.911 1.394 0.370", "Si 1.114 -0.390 2.079", "Ge 1.504 1.040 -1.581", "H -2.817 0.732 1.342", "H -2.616 1.566 -0.925", "H -1.513 2.725 0.894", "H 2.272 -1.282 1.822", "H 1.592 0.880 2.681", "H 0.175 -1.057 3.017", "H 0.736 1.273 -2.895", "H 2.679 0.077 -1.828", "H 2.037 2.382 -1.048"], "the reactants' complex": ["F -0.094 0.458 1.854", "Si -0.398 -0.974 1.192", "F -0.233 -1.947 2.481", "F -1.984 -1.050 0.945", "Si 1.017 -1.753 -0.472", "Si -0.264 -2.125 -2.404", "Si 1.949 -3.738 0.361", "Ge 2.731 -0.109 -0.826", "O -2.052 1.152 -1.233", "O -0.738 0.687 -0.881", "O -3.049 1.912 1.202", "O 0.549 2.961 -0.448", "O -1.019 3.773 1.630", "H 0.117 -3.431 -3.005", "H -0.017 -1.058 -3.404", "H -1.710 -2.169 -2.071", "H 2.860 -4.321 -0.659", "H 0.885 -4.729 0.670", "H 2.726 -3.470 1.598", "H 2.377 0.766 -2.041", "H 2.881 0.791 0.416", "H 4.070 -0.826 -1.091", "H -2.453 1.384 -0.355", "H 1.439 2.750 -0.127", "H -3.123 1.172 1.826", "H -3.936 2.305 1.171", "H 0.057 3.297 0.345", "H -0.216 1.538 -0.756", "H -0.623 3.641 2.505", "H -1.749 3.114 1.576"], "saddle 1": ["F -0.812 0.292 1.997", "Si -0.747 -1.015 1.013", "F -0.133 -1.980 2.249", "F -2.171 -1.803 0.992", "Si 1.014 -1.581 -0.443", "Si 0.372 -1.569 -2.696", "Si 1.725 -3.732 0.161", "Ge 2.856 -0.083 -0.108", "O -2.767 0.620 -0.266", "O -1.423 0.097 -0.390", "O -2.693 2.390 1.809", "O -0.284 2.073 -1.188", "O -0.671 3.855 0.668", "H 1.428 -2.205 -3.529", "H 0.160 -0.185 -3.193", "H -0.888 -2.336 -2.882", "H 2.666 -4.261 -0.864", "H 0.573 -4.667 0.257", "H 2.429 -3.711 1.469", "H 2.614 1.274 -0.804", "H 3.078 0.176 1.396", "H 4.146 -0.693 -0.695", "H -2.715 1.261 0.495", "H 0.668 1.925 -1.322", "H -2.395 1.878 2.579", "H -3.534 2.798 2.073", "H -0.371 2.785 -0.470", "H -0.805 1.042 -0.776", "H 0.071 3.942 1.286", "H -1.390 3.415 1.182"], "intermediate 1": ["F 0.559 2.260 2.688", "Si -0.283 1.395 1.580", "F -1.531 0.603 2.327", "F -1.306 2.713 1.264", "Si 0.280 1.266 -0.709", "Si 2.338 0.234 -1.133", "Si 0.409 3.462 -1.522", "Ge -1.499 0.200 -1.907", "O 0.796 -0.032 1.799", "O 0.955 -0.467 3.189", "O 0.357 -3.231 -1.356", "O -2.462 -1.947 1.585", "O 0.004 -2.378 1.048", "H 2.355 -1.200 -0.749", "H 2.674 0.325 -2.580", "H 3.415 0.928 -0.375", "H -0.939 4.082 -1.616", "H 1.251 4.312 -0.637", "H 1.018 3.482 -2.881", "H -1.146 0.080 -3.406", "H -1.792 -1.214 -1.371", "H -2.791 1.036 -1.784", "H 0.380 -1.449 1.226", "H -2.356 -1.039 1.929", "H 1.276 -3.105 -1.644", "H -0.175 -2.721 -1.989", "H -2.799 -2.467 2.332", "H 1.861 -0.168 3.380", "H 0.154 -2.657 0.075", "H -1.003 -2.300 1.233"], "saddle 2": ["F 1.105 0.185 -3.276", "Si 0.453 -0.536 -1.957", "F 0.705 -2.058 -2.583", "F -1.179 -0.612 -2.159", "Si 0.435 1.556 -0.669", "Si 2.589 2.380 -0.279", "Si -0.703 3.104 -2.021", "Ge -0.723 1.420 1.416", "O 1.572 -2.437 -0.098", "O 1.134 -0.907 -0.467", "O -2.561 -2.008 -0.093", "O -0.567 -3.080 1.142", "O -0.473 -1.993 3.480", "H 3.381 2.398 -1.539", "H 2.561 3.769 0.258", "H 3.309 1.526 0.704", "H -2.081 2.632 -2.324", "H -0.813 4.427 -1.346", "H 0.005 3.309 -3.314", "H -1.080 2.817 1.973", "H 0.154 0.716 2.478", "H -2.037 0.620 1.288", "H 1.563 -2.842 -0.988", "H 0.247 -2.345 4.029", "H -2.227 -1.520 -0.868", "H -2.932 -1.320 0.485", "H -0.514 -2.651 2.068", "H 0.301 -2.851 0.636", "H -1.352 -2.649 0.645", "H -0.271 -1.047 3.377"], "the products' complex": ["F -2.457 -0.287 -1.478", "Si -1.582 -1.475 -0.612", "F -0.783 -2.739 0.236", "F -1.991 -2.572 -1.759", "Si 0.300 0.874 -1.215", "Si -0.605 2.478 0.249", "Si -0.373 1.341 -3.421", "Ge 2.686 0.931 -1.019", "O -0.155 -0.660 -0.768", "O 1.739 -2.379 1.045", "O 1.296 -0.433 2.562", "O -2.536 -1.236 0.747", "O -1.180 -0.354 2.936", "H -0.302 3.839 -0.274", "H -0.011 2.363 1.608", "H -2.080 2.339 0.372", "H -1.715 1.978 -3.475", "H 0.594 2.266 -4.075", "H -0.418 0.082 -4.212", "H 3.340 -0.235 -1.793", "H 3.250 2.255 -1.577", "H 3.121 0.820 0.459", "H 2.011 -3.166 1.543", "H 1.513 -1.248 1.930", "H 0.251 -0.388 2.703", "H 1.588 0.380 2.111", "H 0.844 -2.584 0.685", "H -3.229 -0.571 0.618", "H -1.420 -0.900 3.702", "H -1.694 -0.720 2.170"], "intermediate 2": ["F 0.157 1.758 -0.819", "Si -0.717 1.239 0.584", "F -1.724 0.731 1.854", "F -0.887 2.805 1.036", "Si 1.073 -0.082 1.307", "Si 0.774 -0.694 3.547", "Si 3.121 1.016 1.022", "Ge 1.072 -2.088 -0.007", "O 0.776 -0.202 -3.447", "O 1.646 0.772 -2.850", "O -1.812 0.604 -3.004", "O -1.936 0.680 -0.509", "O -4.038 -0.588 0.212", "H 0.552 0.503 4.402", "H -0.399 -1.596 3.695", "H 1.971 -1.411 4.066", "H 3.127 2.312 1.755", "H 3.385 1.294 -0.414", "H 4.240 0.188 1.549", "H -0.369 -2.580 -0.253", "H 1.853 -3.214 0.704", "H 1.742 -1.863 -1.381", "H 0.968 -1.015 -2.938", "H 1.105 1.126 -2.104", "H -0.896 0.314 -3.237", "H -3.852 -1.235 0.913", "H -2.768 0.171 -0.193", "H -1.919 1.480 -3.407", "H -1.860 0.688 -1.558", "H -4.387 -1.114 -0.526"]}, "run_times": ["search by a learned potential (OrbMol-v2) plus a model of solvation (30 atoms): 997 s on 32 vCPUs (AMD EPYC).", "convergence of saddles, with the descents to their ends, by B3LYP-D4 in C-PCM water, in PySCF, 8 runs (30 atoms): 802 to 1,501 s each on 16 vCPUs (AMD EPYC, Intel Xeon).", "relaxation of the lowest candidates by B3LYP-D4 in C-PCM water, in PySCF, 7 runs (30 atoms): 332 to 986 s each on 16 vCPUs (AMD EPYC, Intel Xeon).", "vibrations by B3LYP-D4 in C-PCM water, in PySCF, 6 runs (30 atoms): 1,055 to 1,265 s each on 32 vCPUs (AMD EPYC, Intel Xeon).", "def2-TZVPD single points in PySCF, in four functionals in SMD water, and in ωB97M-V also in C-PCM and a vacuum, 9 runs (30 atoms): 796 to 1,458 s each on 8 vCPUs (AMD EPYC, Intel Xeon).", "search by a learned potential (OrbMol-v2) plus a model of solvation, 3 runs (13 to 18 atoms): 31 to 149 s each on 16 vCPUs (AMD EPYC).", "relaxation of the lowest candidates by B3LYP-D4 in C-PCM water, in PySCF, 2 runs (17 to 18 atoms): 64 to 783 s each on 8 vCPUs (AMD EPYC, Intel Xeon).", "vibrations by B3LYP-D4 in C-PCM water, in PySCF, 2 runs (17 to 18 atoms): 302 to 447 s each on 16 vCPUs (AMD EPYC).", "relaxation of the lowest candidates by B3LYP-D4 in C-PCM water, in PySCF, 3 runs (3 to 13 atoms): 17 to 130 s each on 4 vCPUs (AMD EPYC).", "vibrations by B3LYP-D4 in C-PCM water, in PySCF, 3 runs (3 to 13 atoms): 7 to 184 s each on 4 vCPUs (AMD EPYC, Intel Xeon).", "search by a learned potential (OrbMol-v2) plus a model of solvation, 2 runs (3 to 4 atoms): 10 to 60 s each on 4 vCPUs (AMD EPYC).", "def2-TZVPD single points in PySCF, in four functionals in SMD water, and in ωB97M-V also in C-PCM and a vacuum, 5 runs (3 to 18 atoms): 18 to 432 s each on 4 vCPUs (AMD EPYC, Intel Xeon)."]}